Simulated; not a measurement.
{"formula": "YPoBr", "space_group": "Pmmn", "property": "relaxed structure and formation energy", "method": {"name": "r²SCAN+rVV10", "program": "our DFT code", "known_error": "On layered crystals in our tests, it missed measured formation enthalpies by 0.08 eV per atom and volumes by 1.9% on average."}, "notes": ["A learned potential took the relaxation's first steps, and DFT finished it. No distortion of lower symmetry was looked for, except any that an order of spins or orbitals brings, so the crystal may be unstable against one.", "The values with spin–orbit coupling rest on a further run, with no atom moved. All the others leave it out. In our tests on six compounds, our DFT code and VASP differed by 0.01 eV per atom on average in the coupling's effect on the formation energy.", "The hull is built from a list of measured and predicted phases of these elements, in the same method. Most of those were relaxed by a learned potential and then loosely by DFT, which in a few left the potential's cell as it was.", "In our tests the cohesive energies of 22 transition metals missed by 0.4 eV per atom on average, and a compound carries its elements' errors in proportion.", "Without spin–orbit coupling, which lowers free atoms of Tl, Pb, Bi and Po, the cohesive energy is too high.", "The density takes Po's mass number as 209.", "Our list of phases has no other structure of this formula, so none was compared.", "Nearly all the compounds of Po from which the hull is built are copies of like elements' compounds, so a missing competing phase is likelier than usual.", "Polonium has no stable isotope, so this crystal is radioactive.", "Without spin–orbit coupling, the gap in r²SCAN+rVV10 of a compound of Pb, Bi or Po can be far wider than the real one, as it is in PbTe and Bi₂Te₃.", "With spin–orbit coupling a gap in r²SCAN+rVV10 is usually too narrow, so it needn't be nearer the real one than the gap without."], "values": {"formation_energy_eV_per_atom": -1.671, "energy_above_hull_meV_per_atom": 28, "cohesive_energy_eV_per_atom": 4.43, "band_gap_eV": 1.12, "gap_is_direct": false, "least_direct_gap_eV": 1.37, "density_g_per_cm3": 5.8, "volume_Å3_per_atom": 36.08, "magnetic_order": "none", "formation_energy_with_spin_orbit_eV_per_atom": -1.6, "band_gap_with_spin_orbit_eV": 0.72, "least_direct_gap_with_spin_orbit_eV": 0.94, "dimensions_of_bonding": 2, "is_polar": false, "nearest_neighbours_Å": {"Y–Br": 2.82, "Y–Po": 3.12}, "neighbours": {"Y": "2 Br at 2.82 Å (98° apart) and 4 Po (2 at 3.12 and 2 at 3.16 Å)", "Po": "4 Y (2 at 3.12 and 2 at 3.16 Å)", "Br": "2 Y at 2.82 Å (98° apart)"}, "lowest_mixture_of_other_formulas": [{"formula": "Y2Po3", "space_group": "Fddd", "share_of_atoms": 0.556, "formation_energy_eV_per_atom": -1.355, "structure_is_by_analogy": true}, {"formula": "YBr3", "space_group": "C2/m", "share_of_atoms": 0.444, "formation_energy_eV_per_atom": -2.13, "structure_is_from": "the Materials Project"}], "energy_above_that_mixture_meV_per_atom": 28}, "structure": {"origin_choice": 2, "cell": {"a": 4.243, "b": 6.234, "c": 8.184}, "sites": [["Y", "2a", 0.25, 0.25, 0.1449], ["Po", "2b", 0.25, 0.75, 0.1416], ["Br", "2b", 0.25, 0.75, 0.6285]], "relaxed_in": "r²SCAN+rVV10", "before_relaxation": {"source": "a guess, made by putting other elements into another crystal's structure, with its cell estimated from like compounds, by learned potentials and a fit to DFT's volumes", "space_group": "Pmmn", "origin_choice": 2, "cell": {"a": 4.313, "b": 6.222, "c": 8.396}, "sites": [["Y", "2a", 0.25, 0.25, 0.16], ["Po", "2b", 0.25, 0.75, 0.1159], ["Br", "2b", 0.25, 0.75, 0.6241]]}}, "notes_on_the_results": {"notes": ["The strongest bonds, judged by their lengths, form layers, and the shortest contact between those is Po–Br at 3.98 Å.", "The formation energy is relative to hcp Y (ferromagnetic in r²SCAN+rVV10, unlike the real metal; the moments lower that metal by about 40 meV per Y atom), simple cubic Po and solid Br₂.", "The relaxed crystal is itself among the listed phases, one built by analogy with a form of YTeBr.", "No moments survive from a start with parallel spins.", "The band gap is indirect, from the zone-boundary point k = (0, 0, 0.5) to the zone-boundary point k = (0.5, 0, 0). The least direct gap lies at Γ. Here k is in the reciprocal axes of the conventional cell."]}, "run_times": {"relaxation_and_ground_state": ["The learned potential PET-MAD, first guess at the structure, which DFT may not use (6 atoms): 18 s on 4 vCPUs (Intel Xeon).", "Our DFT code, r²SCAN+rVV10 single point, 2 runs (6 atoms): 6 s (36 k-points) and 15 s (54 k-points, spin-polarised) on 4 vCPUs (AMD EPYC).", "Our DFT code, r²SCAN+rVV10 relaxation (6 atoms, 54 k-points, 14 steps): 64 s on 4 vCPUs (AMD EPYC).", "Our DFT code, r²SCAN+rVV10 relaxation (6 atoms, 200 k-points, 6 steps): 42 s on 16 vCPUs (AMD EPYC).", "Our DFT code, r²SCAN+rVV10 single point with band energies, 2 runs (6 atoms, 54 k-points): 7 s (bands at 12 k-points) and 14 s (bands at 73 k-points) on 4 vCPUs (AMD EPYC).", "Our DFT code, r²SCAN+rVV10+SOC single point with band energies, 2 runs (6 atoms, 36 k-points): 33 s (bands at 12 k-points) and 59 s (with a search for the band edges over many further k-points) on 16 vCPUs.", "Together these used 44 vCPU-minutes."]}}